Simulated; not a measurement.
{"formula": "Nb5C2", "space_group": "C2/c", "property": "relaxed structure and formation energy", "method": {"name": "r²SCAN", "program": "dft", "known_error": "On alloys and other crystals with few anions or none in our tests, it missed measured formation enthalpies by 0.05 eV per atom and volumes by 1.5% on average. Its competing phases and elements may have used any of our builds. Put on one zero, their energies agreed within 0.13 meV per atom in nine of ten, but about one magnetic run in fifty ended in another state."}, "notes": ["A learned potential took the relaxation's first steps, and DFT finished it. No distortion of lower symmetry was looked for, except any that an order of spins or orbitals brings, so the crystal may be unstable against one.", "The hull is built from a list of measured and predicted phases of these elements, in the same method. Most of those were relaxed by a learned potential and then loosely by DFT, which in a few left the potential's cell as it was.", "In our tests the cohesive energies of 22 transition metals missed by 0.4 eV per atom on average, and a compound carries its elements' errors in proportion.", "The states at the Fermi level are averaged over about 0.1 eV.", "A label such as Nb1 counts that element's sites, in the structure's order.", "The formation energy is relative to bcc Nb and graphite.", "Our list of phases has no other structure of this formula, so none was compared."], "structure": {"cell": {"a": 13.884, "b": 5.477, "c": 5.715, "beta": 107.59}, "sites": [["Nb", "4e", 0, 0.1027, 0.25], ["Nb", "8f", 0.1019, 0.4039, 0.9187], ["Nb", "8f", 0.2005, 0.094, 0.6536], ["C", "8f", 0.1501, 0.2517, 0.2888]], "relaxed_in": "r²SCAN", "before_relaxation": {"source": "a calculated one from the Alexandria database", "space_group": "C2/c", "cell": {"a": 13.92, "b": 5.487, "c": 5.76, "beta": 107.29}, "sites": [["Nb", "4e", 0, 0.099, 0.25], ["Nb", "8f", 0.1012, 0.4055, 0.9222], ["Nb", "8f", 0.2006, 0.0939, 0.6539], ["C", "8f", 0.1499, 0.2511, 0.2899]]}}, "values": {"formation_energy_eV_per_atom": -0.417, "energy_above_hull_meV_per_atom": 89, "cohesive_energy_eV_per_atom": 7.19, "band_gap_eV": 0.0, "states_at_fermi_level_per_eV_per_atom": 0.55, "unenhanced_sommerfeld_coefficient_mJ_per_K2_per_mol_of_atoms": 1.3, "density_g_per_cm3": 7.83, "volume_Å3_per_atom": 14.8, "magnetic_order": "none", "dimensions_of_bonding": 3, "is_polar": false, "nearest_neighbours_Å": {"Nb–C": 2.17}, "neighbours": {"Nb1": "2 C at 2.19 Å (136° apart) and 12 Nb at 3.03 to 3.18 Å", "Nb2": "2 C at 2.18 and 2.20 Å (128° apart) and 12 Nb at 2.88 to 3.40 Å", "Nb3": "3 C (2 at 2.17 and 1 at 2.24 Å) and 12 Nb at 2.88 to 3.18 Å", "C": "6 Nb at 2.17 to 2.24 Å [CNb₆ octahedron, angles 87 to 93°]"}, "lowest_mixture_of_other_formulas": [{"formula": "Nb2C", "space_group": "Pnma", "share_of_atoms": 0.857, "formation_energy_eV_per_atom": -0.591, "structure_is_from": "the Materials Project"}, {"formula": "Nb", "share_of_atoms": 0.143}], "energy_above_that_mixture_meV_per_atom": 89}, "notes_on_the_results": {"notes": ["Through their 2 C, Nb1 and Nb2 each share corners with 10 Nb (Nb–C–Nb 88 to 179°). Through its 3 C, Nb3 shares an edge with 1 Nb, and corners with 13 Nb (Nb–C–Nb 87 to 179°).", "No lower state came from starting with parallel or opposed spins."]}, "run_times": {"relaxation_and_ground_state": ["The learned potential PET-MAD, first guess at the structure, which DFT may not use (14 atoms): 11 s on 4 vCPUs (AMD EPYC).", "r²SCAN single point, 3 runs (14 atoms): from 17 s (200 k-points, light settings) to 20 s (48 k-points, spin-polarised) on 4 vCPUs (AMD EPYC), summing to 54 s.", "r²SCAN single point, 9 runs: from 9 s (14 atoms, 420 k-points) to 31 s (28 atoms, 96 k-points, spin-polarised, light settings) on 16 vCPUs (AMD EPYC), summing to 2.6 min.", "r²SCAN relaxation (14 atoms, 216 k-points, 9 steps): 19 s on 16 vCPUs (AMD EPYC).", "r²SCAN single point with band energies (14 atoms, 243 k-points, bands at 268 k-points): 20 s on 16 vCPUs (AMD EPYC).", "Together these used 57 vCPU-minutes."]}}